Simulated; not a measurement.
{"formula": "ZrOS", "space_group": "P2_13", "property": "Raman spectrum", "method": {"name": "harmonic modes at Γ, from force constants, Born charges and Raman tensors by perturbation theory in r²SCAN, with Placzek's formula for a powder's areas at 532 nm and 300 K, off resonance", "program": "The DFT code, with our own scripts for the modes, their symmetries and their areas", "known_error": "In our tests on 40 insulators, half of 110 measured Raman lines were met within 1.4%, and nine in ten within 7%; the line of largest area was the one that is measured strongest in 8 of 10 crystals (whose spectra we took from memory), and no efficiency was set against a measured one."}, "notes": ["Strongest means of largest area. Widths aren't calculated, and a narrow line may stand taller.", "Only a few kinds of bond are examined in naming a mode's motion, so it may also stretch others.", "The remaining notes are on the crystal's structure and ground state.", "The gap in r²SCAN is typically 20 to 30% too narrow, by our tests."], "values": {"lines_allowed_by_symmetry": 14, "strongest_line_cm-1": 311, "strongest_line_percent_of_area": 27, "strongest_line_efficiency_1e-9_per_cm_per_sr": 540, "total_efficiency_1e-9_per_cm_per_sr": 2000, "lines": [{"frequency_cm-1": 142, "symmetry": "E", "area_percent_of_strongest": 58, "kinetic_energy_and_motion": "Zr 92%"}, {"frequency_cm-1": 164, "symmetry": "A", "area_percent_of_strongest": 8, "kinetic_energy_and_motion": "Zr 86%"}, {"frequency_cm-1": 177, "symmetry": "T", "area_percent_of_strongest": 3, "kinetic_energy_and_motion": "Zr 92%"}, {"frequency_cm-1": 217, "symmetry": "T", "area_percent_of_strongest": 7, "kinetic_energy_and_motion": "O 45%, S 41%"}, {"frequency_cm-1": 247, "symmetry": "T", "area_percent_of_strongest": 22, "kinetic_energy_and_motion": "S 85%"}, {"frequency_cm-1": 248, "symmetry": "E", "area_percent_of_strongest": "<1", "kinetic_energy_and_motion": "S 95%"}, {"frequency_cm-1": 255, "symmetry": "A", "area_percent_of_strongest": 57, "kinetic_energy_and_motion": "O 52%, S 35%"}, {"frequency_cm-1": 273, "symmetry": "T", "area_percent_of_strongest": 34, "kinetic_energy_and_motion": "Zr 53%, S 43%"}, {"frequency_cm-1": 293, "symmetry": "T", "area_percent_of_strongest": 3, "kinetic_energy_and_motion": "S 50%, Zr 47%"}, {"frequency_cm-1": 311, "symmetry": "A", "area_percent_of_strongest": 100, "kinetic_energy_and_motion": "S 54%, O 44%"}, {"frequency_cm-1": 362, "symmetry": "T", "area_percent_of_strongest": "<1", "kinetic_energy_and_motion": "O 46%, S 40%"}, {"frequency_cm-1": 494, "symmetry": "E", "area_percent_of_strongest": 53, "kinetic_energy_and_motion": "O 91%; stretches Zr–O"}, {"frequency_cm-1": 503, "symmetry": "T", "area_percent_of_strongest": 1, "kinetic_energy_and_motion": "O 91%; stretches Zr–O"}, {"frequency_cm-1": 579, "symmetry": "T", "area_percent_of_strongest": 19, "kinetic_energy_and_motion": "O 91%; stretches Zr–O"}], "optical_modes_by_where_symmetry_allows_them": {"Raman": "3A + 3E", "Raman and infrared": "8T"}, "mean_electronic_permittivity": 7.01}, "structure": {"cell": {"a": 5.723}, "sites": [["Zr", "4a", 0.3213, 0.3213, 0.3213], ["O", "4a", 0.905, 0.905, 0.905], ["S", "4a", 0.5821, 0.5821, 0.5821]], "relaxed_in": "r²SCAN", "starting_structure": "a measured one from the Crystallography Open Database"}, "ground_state": {"method": "r²SCAN", "program": "dft", "energy_above_hull_meV_per_atom": 0, "magnetic_order": "none"}, "notes_on_the_results": {"notes": ["In the vibration at 311 cm⁻¹, with the largest move of an atom taken as 0.1 Å, the first-order changes of length include 0.00 to +0.09 Å for Zr–S (2.59 to 2.74 Å long, and changing most at 2.59).", "Polar modes are given at their transverse frequencies, with only the Raman area that is scattered within about 15 cm⁻¹ of those. Their longitudinal and oblique waves scatter at other frequencies, up to 626 cm⁻¹, and are left out of the lines, the total and the shares.", "A separate calculation of its harmonic spectrum, by frozen waves, found no imaginary mode at its own wavevectors.", "The remaining notes are on the crystal's structure and ground state.", "An estimate puts this formula's other structure higher. It rests on a stored DFT result in the DFT code's r²SCAN+rVV10, shifted by a fit to the scale of the DFT code's r²SCAN. Only the shift depends on a structure that a learned potential relaxed."]}, "run_times": {"this_property": ["r²SCAN DFPT Γ-point phonons, permittivity and Born charges with their ground state (12 atoms, 54 k-points, further k-points of its own for the field's response): 15 s on 16 vCPUs (AMD EPYC).", "r²SCAN DFPT Raman tensors and χ⁽²⁾ with their ground state (12 atoms, 3×3×3 k-mesh, further k-points of its own for the field's response): 28 s on 16 vCPUs (AMD EPYC).", "Together these used 11 vCPU-minutes."]}}